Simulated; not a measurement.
{"formula": "Ca(H2PO2)2", "space_group": "C2/c", "property": "phonon spectrum", "method": {"name": "harmonic phonons by finite displacements in r²SCAN+rVV10", "program": "The DFT code for the forces and phonopy 4.13 for the interpolation, with our own scripts for the force constants and sums", "known_error": "In our tests of r²SCAN on insulators without moments, the highest optical frequency at Γ, without any longitudinal shift, was typically 1.3% from the measured one (91 crystals) and the entropy at 298 K 1.2% (62), with nine in ten within about 6 and 4%, but one soft polar mode was 30% too low."}, "notes": ["The force constants are from frozen waves at 6 distinct wavevectors, on a superlattice that is at least 11 Å across.", "The LO–TO splitting is from Born charges and ε∞ found by perturbation theory with r²SCAN.", "The sums over the modes are given whether or not the crystal survives to each temperature, and leave out anharmonicity and thermal expansion.", "An instability between the calculated wavevectors could be missed, as could a weak one to a uniform strain.", "The Debye temperature is that of a Debye spectrum with the same mean frequency, and can lie far from the usual one, which rests on the sound waves.", "The dispersion's lines are in the reciprocal axes of the conventional cell, and run from Γ up to the wave that doubles the primitive cell. A point with * is interpolated, which is least sure for the lowest branches, and can make a real mode imaginary. At ζ = 0 the longitudinal modes have their shift for that direction.", "Wavevectors q are in the reciprocal axes of the conventional cell.", "The remaining notes are on the crystal's structure and ground state.", "The gap in r²SCAN+rVV10 is typically 20 to 30% too narrow, by our tests."], "caution": "Some of these results are doubtful; see the notes after them.", "values": {"has_imaginary_modes": null, "highest_frequency_cm-1": 2434, "optical_frequencies_at_gamma_cm-1": [66, 71, 92, 99, 104, 122, 124, 126, 128, 146, 151, 155, 156, 172, 179, 186, 194, 207, 251, 277, 281, 285, 296, 297, 309, 315, 316, 446, 454, 458, 471, 800, 811, 815, 828, 925, 925, 926, 930, 1033, 1043, 1058, 1079, 1081, 1088, 1092, 1093, 1142, 1148, 1158, 1162, 1172, 1177, 1179, 1181, 2408, 2409, 2411, 2414, 2416, 2419, 2429, 2434], "frequencies_at_zone_boundary_cm-1": {"q = (1/2, 1/2, 0)": [5, 61, 74, 86, 92, 102, 103, 108, 109, 117, 126, 133, 141, 145, 151, 164, 166, 183, 184, 206, 210, 250, 273, 281, 287, 299, 301, 304, 310, 324, 446, 452, 457, 484, 804, 804, 822, 823, 925, 925, 928, 928, 1036, 1049, 1054, 1065, 1088, 1088, 1091, 1097, 1145, 1146, 1156, 1158, 1179, 1187, 1196, 1258, 2408, 2408, 2412, 2412, 2418, 2418, 2431, 2431], "q = (1, 0, 0)": [26, 28, 56, 60, 70, 94, 99, 100, 125, 125, 129, 143, 143, 145, 151, 167, 169, 184, 186, 187, 210, 231, 265, 281, 285, 294, 306, 310, 328, 353, 454, 458, 463, 472, 802, 810, 815, 830, 925, 926, 926, 930, 1049, 1051, 1077, 1079, 1085, 1088, 1091, 1094, 1149, 1151, 1157, 1160, 1172, 1174, 1178, 1187, 2408, 2410, 2412, 2414, 2419, 2422, 2429, 2433], "q = (0, 0, 1/2)": [45, 45, 64, 64, 74, 74, 104, 104, 115, 115, 136, 136, 147, 147, 166, 166, 184, 184, 189, 189, 236, 236, 256, 256, 297, 297, 299, 299, 343, 343, 456, 456, 464, 464, 812, 812, 824, 824, 926, 926, 928, 928, 1052, 1052, 1061, 1061, 1088, 1088, 1090, 1090, 1152, 1152, 1153, 1153, 1177, 1177, 1181, 1181, 2408, 2408, 2414, 2414, 2420, 2420, 2432, 2432], "q = (1/2, 1/2, 1/2)": [47, 48, 80, 80, 96, 98, 106, 115, 115, 117, 119, 125, 138, 143, 145, 160, 178, 184, 187, 198, 241, 241, 259, 277, 296, 298, 302, 304, 321, 329, 447, 450, 469, 471, 809, 810, 818, 819, 926, 926, 927, 927, 1041, 1047, 1052, 1058, 1089, 1090, 1094, 1094, 1148, 1150, 1151, 1153, 1181, 1182, 1217, 1219, 2409, 2410, 2411, 2412, 2418, 2419, 2431, 2431], "q = (1, 0, 1/2)": [49, 49, 66, 66, 74, 74, 103, 103, 113, 113, 135, 135, 142, 142, 163, 163, 185, 185, 196, 196, 227, 227, 269, 269, 300, 300, 309, 309, 334, 334, 451, 451, 467, 467, 814, 814, 824, 824, 925, 925, 928, 928, 1042, 1042, 1070, 1070, 1089, 1089, 1089, 1089, 1149, 1149, 1157, 1157, 1176, 1176, 1181, 1181, 2409, 2409, 2416, 2416, 2418, 2418, 2432, 2432]}, "dispersion_cm-1": {"(ζ, 0, 0)": {"ζ = 0": [0, 0, 0, 66, 71, 92, 99, 104, 122, 124, 126, 129, 146, 151, 155, 156, 172, 179, 186, 194, 208, 251, 277, 281, 285, 297, 298, 309, 315, 354, 454, 458, 464, 471, 802, 811, 815, 828, 925, 925, 926, 930, 1043, 1058, 1078, 1079, 1083, 1088, 1092, 1093, 1148, 1151, 1158, 1162, 1172, 1177, 1179, 1181, 2409, 2410, 2411, 2414, 2419, 2422, 2429, 2434], "ζ = 1/2*": [18, 19, 39, 64, 71, 92, 99, 101, 124, 125, 129, 136, 145, 146, 155, 157, 179, 179, 182, 191, 208, 241, 272, 279, 286, 294, 303, 310, 323, 354, 454, 458, 463, 471, 802, 810, 815, 829, 925, 925, 926, 930, 1045, 1056, 1077, 1079, 1083, 1089, 1091, 1094, 1149, 1151, 1158, 1161, 1172, 1175, 1178, 1185, 2408, 2410, 2411, 2414, 2419, 2422, 2429, 2433], "ζ = 1": [26, 28, 56, 60, 70, 94, 99, 100, 125, 125, 129, 143, 143, 145, 151, 167, 169, 184, 186, 187, 210, 231, 265, 281, 285, 294, 306, 310, 328, 353, 454, 458, 463, 472, 802, 810, 815, 830, 925, 926, 926, 930, 1049, 1051, 1077, 1079, 1085, 1088, 1091, 1094, 1149, 1151, 1157, 1160, 1172, 1174, 1178, 1187, 2408, 2410, 2412, 2414, 2419, 2422, 2429, 2433]}, "(0, ζ, 0)": {"ζ = 0": [0, 0, 0, 66, 71, 92, 99, 104, 122, 124, 126, 128, 146, 151, 156, 165, 172, 179, 192, 194, 207, 251, 277, 281, 295, 296, 297, 309, 316, 343, 446, 454, 468, 471, 800, 812, 815, 828, 925, 925, 926, 930, 1033, 1045, 1058, 1079, 1081, 1088, 1092, 1097, 1142, 1149, 1158, 1162, 1172, 1177, 1179, 1267, 2408, 2409, 2411, 2414, 2416, 2420, 2429, 2434], "ζ = 1/2*": [10, 63, 75, 83, 93, 99, 105, 110, 111, 117, 126, 133, 137, 143, 153, 165, 170, 178, 187, 206, 207, 253, 274, 276, 289, 300, 301, 302, 311, 324, 446, 453, 457, 484, 804, 805, 822, 823, 924, 926, 927, 929, 1038, 1044, 1060, 1062, 1088, 1088, 1092, 1096, 1144, 1147, 1155, 1159, 1179, 1190, 1193, 1259, 2408, 2408, 2411, 2412, 2418, 2418, 2431, 2431], "ζ = 1": [26, 28, 56, 60, 70, 94, 99, 100, 125, 125, 129, 143, 143, 145, 151, 167, 169, 184, 186, 187, 210, 231, 265, 281, 285, 294, 306, 310, 328, 353, 454, 458, 463, 472, 802, 810, 815, 830, 925, 926, 926, 930, 1049, 1051, 1077, 1079, 1085, 1088, 1091, 1094, 1149, 1151, 1157, 1160, 1172, 1174, 1178, 1187, 2408, 2410, 2412, 2414, 2419, 2422, 2429, 2433]}, "(0, 0, ζ)": {"ζ = 0": [0, 0, 0, 66, 71, 92, 99, 104, 122, 124, 126, 131, 146, 155, 156, 172, 179, 185, 186, 194, 211, 251, 277, 281, 285, 297, 309, 313, 315, 337, 454, 458, 459, 471, 811, 815, 817, 828, 925, 926, 926, 930, 1043, 1050, 1058, 1079, 1082, 1088, 1092, 1093, 1145, 1148, 1158, 1162, 1177, 1179, 1179, 1181, 2409, 2410, 2411, 2414, 2419, 2422, 2429, 2434], "ζ = 1/4*": [23, 29, 48, 66, 71, 91, 93, 104, 117, 121, 128, 133, 149, 153, 160, 170, 179, 186, 188, 193, 217, 245, 267, 270, 293, 294, 305, 309, 329, 342, 455, 458, 459, 469, 811, 812, 821, 827, 925, 926, 927, 929, 1046, 1051, 1058, 1072, 1084, 1089, 1091, 1092, 1147, 1149, 1157, 1158, 1177, 1177, 1180, 1181, 2408, 2409, 2412, 2414, 2419, 2421, 2430, 2433], "ζ = 1/2": [45, 45, 64, 64, 74, 74, 104, 104, 115, 115, 136, 136, 147, 147, 166, 166, 184, 184, 189, 189, 236, 236, 256, 256, 297, 297, 299, 299, 343, 343, 456, 456, 464, 464, 812, 812, 824, 824, 926, 926, 928, 928, 1052, 1052, 1061, 1061, 1088, 1088, 1090, 1090, 1152, 1152, 1153, 1153, 1177, 1177, 1181, 1181, 2408, 2408, 2414, 2414, 2420, 2420, 2432, 2432]}}, "density_of_states": {"bin_width_cm-1": 200, "percent_of_modes": [30, 15, 6, 0, 12, 23, 1, 0, 0, 0, 0, 0, 12]}, "mean_frequency_cm-1": 779, "mean_frequency_by_element_cm-1": {"Ca": 229, "H": 1391, "P": 493, "O": 447}, "debye_temperature_of_the_mean_frequency_K": 1494, "widest_gap_cm-1": 1141, "branch_groups": [{"branches": 30, "range_cm-1": [0, 362], "kinetic_energy_percent": {"O": 49, "P": 24, "Ca": 20}}, {"branches": 4, "range_cm-1": [446, 484], "kinetic_energy_percent": {"O": 71, "P": 25}}, {"branches": 4, "range_cm-1": [800, 830], "kinetic_energy_percent": {"H": 67, "P": 20, "O": 13}}, {"branches": 4, "range_cm-1": [924, 930], "kinetic_energy_percent": {"H": 95}}, {"branches": 8, "range_cm-1": [1033, 1097], "kinetic_energy_percent": {"H": 46, "O": 41, "P": 13}}, {"branches": 4, "range_cm-1": [1142, 1162], "kinetic_energy_percent": {"H": 92}}, {"branches": 4, "range_cm-1": [1172, 1267], "kinetic_energy_percent": {"O": 57, "P": 39}}, {"branches": 8, "range_cm-1": [2408, 2434], "kinetic_energy_percent": {"H": 97}}], "zero_point_energy_meV_per_atom": 144.8, "vibrational_free_energy_meV_per_atom": {"50 K": 145, "100 K": 143, "200 K": 134, "298 K": 119, "600 K": 50, "1000 K": -86}, "vibrational_entropy_J_per_K_mol_atoms": {"50 K": 1.9, "100 K": 5.4, "200 K": 11.6, "298 K": 16.4, "600 K": 27.4, "1000 K": 37.6}, "isochoric_heat_capacity_J_per_K_mol_atoms": {"50 K": 3.3, "100 K": 7.0, "200 K": 10.7, "298 K": 13.2, "600 K": 18.4, "1000 K": 21.5}, "isochoric_specific_heat_at_298_K_J_per_g_K": 0.854, "mean_on_site_force_constant_N_per_m": {"Ca": 150, "H": 148, "P": 912, "O": 341}, "rms_displacement_along_one_axis_at_298_K_Å": null, "rms_displacement_along_one_axis_at_0_K_Å": null, "rms_displacement_by_axis_at_298_K_Å": null}, "structure": {"cell": {"a": 14.968, "b": 5.665, "c": 6.483, "beta": 102.4}, "sites": [["Ca", "4e", 0, 0.1712, 0.25], ["H", "8f", 0.1735, 0.2211, 0.9357], ["H", "8f", 0.2239, 0.3104, 0.6473], ["P", "8f", 0.1439, 0.3113, 0.7296], ["O", "8f", 0.0768, 0.1326, 0.6075], ["O", "8f", 0.1114, 0.439, 0.2406]], "relaxed_in": "r²SCAN+rVV10", "starting_structure": "a calculated one from the Materials Project"}, "ground_state": {"method": "r²SCAN+rVV10", "program": "dft", "energy_above_hull_meV_per_atom": 52, "magnetic_order": "none"}, "notes_on_the_results": {"notes": ["The mode of 5 cm⁻¹ at q = (1/2, 1/2, 0) is within the calculation's noise of zero, and so might be imaginary.", "The optical frequencies at Γ are without the shift of the longitudinal modes, which takes none above the highest.", "The zone's boundary is listed only where a wave doubles the cell. The softest mode there has 45% of its kinetic energy on O, 30% on Ca and 21% on P. H moves furthest.", "A mode at Γ or on the zone's boundary is too soft, beside the calculation's noise, to be sure of its frequency or that it's real, so the displacements are unsettled and may be far off, and the sums at 50 to 200 K are less sure than the rest."]}, "run_times": {"this_property": ["r²SCAN+rVV10 single point (22 atoms, 48 k-points): 15 s on 4 vCPUs (AMD EPYC).", "r²SCAN+rVV10 single point, 151 runs: from 6 s (22 atoms, 48 k-points) to 19 s (44 atoms, 24 k-points) on 16 vCPUs, summing to 30 min.", "r²SCAN DFPT permittivity and Born charges with their ground state (22 atoms, 48 k-points, further k-points of its own for the field's response): 11 s on 16 vCPUs (AMD EPYC).", "phonopy, phonon spectrum and thermal properties from given force constants (22 atoms): 13 s on 4 vCPUs (AMD EPYC).", "phonopy, phonon density of states from given force constants (22 atoms): 7 s on 4 vCPUs (AMD EPYC).", "phonopy, phonon dispersion from given force constants (22 atoms): 3 s on 4 vCPUs (AMD EPYC).", "Together these used 8.0 vCPU-hours."]}}